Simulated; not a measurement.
{"formula": "MgIn2Te4", "space_group": "I-4", "property": "effective masses", "method": {"name": "r²SCAN+rVV10 without spin–orbit coupling or phonons, as the bare bands' conductivity masses, averaged over each edge's carriers at 300 K", "program": "The DFT code and BoltzTraP2 26.3.1", "known_error": "In our tests against HSE06 with spin–orbit coupling, r²SCAN's mean masses were 8% off for the electrons of 12 semiconductors and 13% off for the holes of nine, which were mostly too light."}, "notes": ["A carrier's mass is the harmonic mean over directions.", "The distance to the next band is the least at one k-point, among the states within 0.1 eV of the edge.", "Spin–orbit coupling on its heavy atoms can change the masses markedly.", "Spin–orbit coupling splits a degenerate valence top, and can make the holes' density-of-states mass lighter.", "The remaining notes are on the crystal's structure and ground state.", "The gap in r²SCAN+rVV10 is typically 20 to 30% too narrow, by our tests.", "With spin–orbit coupling a gap in r²SCAN+rVV10 is usually too narrow, so it needn't be nearer the real one than the gap without."], "values": {"electron_mass_mₑ": 0.21, "electron_masses_by_direction_mₑ": {"in the ab plane": 0.19, "along c": 0.28}, "electron_density_of_states_mass_mₑ": 0.2, "effective_density_of_conduction_states_at_300_K_per_cm3": 2.3e+18, "conduction_bottom_at": "Γ", "distance_to_the_next_conduction_band_eV": 0.36, "hole_mass_mₑ": 0.74, "hole_masses_by_direction_mₑ": {"in the ab plane": 0.72, "along c": 0.78}, "hole_density_of_states_mass_mₑ": 1.9, "effective_density_of_valence_states_at_300_K_per_cm3": 6.7e+19, "valence_top_at": "Γ", "distance_to_the_next_valence_band_eV": 0.0}, "structure": {"cell": {"a": 6.28, "c": 12.486}, "sites": [["Mg", "2a", 0, 0, 0], ["In", "2b", 0, 0, 0.5], ["In", "2c", 0, 0.5, 0.25], ["Te", "8g", 0.2273, 0.273, 0.6359]], "relaxed_in": "r²SCAN+rVV10", "starting_structure": "a calculated one from the Materials Project"}, "ground_state": {"method": "r²SCAN+rVV10", "program": "dft", "energy_above_hull_meV_per_atom": 0, "magnetic_order": "none"}, "notes_on_the_results": {"notes": ["Two bands meet at the valence top."]}, "run_times": {"this_property": ["r²SCAN+rVV10 single point with band energies (7 atoms, 36 k-points, bands at 34 k-points): 12 s on 4 vCPUs (AMD EPYC).", "r²SCAN+rVV10 single point with band energies, 5 runs (7 atoms, 36 k-points): from 8 s (bands at 263 k-points) to 24 s (bands at 320 k-points) on 16 vCPUs (AMD EPYC), summing to 81 s.", "BoltzTraP2, band interpolation and Boltzmann transport (7 atoms, 5 bands, 736 irreducible k-points): 23 s on 4 vCPUs (AMD EPYC).", "Together these used 24 vCPU-minutes."]}}